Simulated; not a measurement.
{"formula": "Ba5Sr3Au2", "space_group": "Ibam", "property": "magnetic ground state among collinear orders", "method": {"name": "r²SCAN", "program": "dft", "known_error": "On metals with no moment on V to Ni or in an f shell in our tests, it told rightly whether a magnet has a net moment or is an antiferromagnet in 4 of 7, gave moments to 7 of 18 that have no magnetic order, and made weak magnets' moments several times too large. Its competing phases and elements may have used any of our builds. Put on one zero, their energies agreed within 0.13 meV per atom in nine of ten, but about one magnetic run in fifty ended in another state."}, "notes": ["The moments are spins alone, and a site's is that within a sphere whose radius is about 0.4 of its atom's shortest bond.", "A label such as Ba1 counts that element's sites, in the structure's order.", "The values with spin–orbit coupling rest on a further run, with no atom moved and the spins started along c. All the others leave it out.", "The polarisation is averaged over about 0.1 eV.", "r²SCAN can give a metal moments that are too large, or that the real one lacks, and can choose the wrong order."], "caution": "Some of these results are doubtful; see the notes after them.", "structure": {"cell": {"a": 13.033, "b": 18.042, "c": 9.062}, "sites": [["Ba", "4a", 0, 0, 0.25], ["Ba", "8g", 0, 0.2477, 0.25], ["Ba", "8j", 0.2412, 0.3762, 0], ["Sr", "4b", 0.5, 0, 0.25], ["Sr", "8j", 0.2546, 0.1234, 0], ["Au", "8j", 0.0065, 0.624, 0]], "relaxed_in": "r²SCAN", "starting_structure": "a calculated one from the Alexandria database"}, "values": {"magnetic_order": "ferromagnetic", "kind_of_order_is_decided_in_this_method": false, "net_moment_μB_per_formula_unit": 0.05, "magnetisation_T": 0.001, "site_moments_μB": {"Ba1": 0.06}, "spin_polarisation_at_fermi_level_percent": 0, "with_spin_orbit": {"net_spin_moment_μB_per_formula_unit": 0.06}, "without_it_on_the_same_k_points": {"net_spin_moment_μB_per_formula_unit": 0.11}, "list_of_orders": [{"order": "parallel spins", "energy_meV_per_magnetic_atom": 0}, {"order": "no moments", "energy_meV_per_magnetic_atom": 103}]}, "ground_state": {"method": "r²SCAN", "program": "dft", "energy_above_hull_meV_per_atom": 18}, "notes_on_the_results": {"notes": ["By their coarse meshes of k-points, the list's energies can be several meV off.", "The magnetic order is undecided, since no order with opposed spins was tried. The values are for parallel spins.", "This is the lowest state found from two collinear starts. The list's distances and energies, per magnetic atom, are from rougher runs with fewer k-points, on the structure relaxed from parallel spins. With the two compared states relaxed and with the full k-points, the best other state lies 115 meV per magnetic atom higher. The atoms that count as magnetic here are 1/5 of the Ba."]}}